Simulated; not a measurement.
{"formula": "RbSmHgTe3", "space_group": "Cmcm", "property": "relaxed structure and formation energy", "method": {"name": "r²SCAN+rVV10", "program": "our DFT code"}, "notes": ["A learned potential took the relaxation's first steps, and DFT finished it. No distortion of lower symmetry was looked for, except any that an order of spins or orbitals brings, so the crystal may be unstable against one.", "The values with spin–orbit coupling rest on a further run, with no atom moved. All the others leave it out.", "The hull is built from a list of measured and predicted phases of these elements, in the same method. Most of those were relaxed by a learned potential and then loosely by DFT, which in a few left the potential's cell as it was.", "A label such as Te1 counts that element's sites, in the structure's order.", "Our list of phases has no other structure of this formula, so none was compared.", "Sm is calculated as trivalent, with its 4f electrons held in the core, so their moment and levels are left out. Its PAW file is pslibrary's, regenerated with an added f projector that was set by agreement with VASP.", "Holding 4f in the core leaves false steps in formation energy from one lanthanide to the next. The energy above the hull mostly cancels these steps. A frozen 4f shell overstates the lanthanides' contraction. In our r²SCAN tests against measured cells, insulators' volumes were typically 2% too large with Pr or Nd and 1 to 2% too small with Dy to Tm, against 0.5% too large with Y, La or Lu. Sm's empty 4f level may really lie below the conduction band, and narrow the gap.", "The gap in r²SCAN+rVV10 is typically 20 to 30% too narrow, by our tests.", "With spin–orbit coupling a gap in r²SCAN+rVV10 is usually too narrow, so it needn't be nearer the real one than the gap without.", "Its values with spin–orbit coupling are our DFT code's without it, plus the changes that VASP finds in r²SCAN, since our DFT code can't add it with our PAW files that hold 4f electrons in the core."], "values": {"formation_energy_eV_per_atom": -1.176, "energy_above_hull_meV_per_atom": 0, "band_gap_eV": 1.22, "gap_is_direct": true, "least_direct_gap_eV": 1.22, "density_g_per_cm3": 6.39, "volume_Å3_per_atom": 35.49, "magnetic_order_without_4f_moments": "none", "formation_energy_with_spin_orbit_eV_per_atom": -1.17, "band_gap_with_spin_orbit_eV": 0.99, "least_direct_gap_with_spin_orbit_eV": 0.99, "dimensions_of_bonding": 3, "is_polar": false, "nearest_neighbours_Å": {"Hg–Te": 2.79, "Sm–Te": 3.16, "Rb–Te": 3.66}, "neighbours": {"Rb": "8 Te (2 at 3.66, 4 at 3.74 and 2 at 4.02 Å) and 2 Hg at 3.98 Å", "Sm": "6 Te (4 at 3.16 and 2 at 3.18 Å) [SmTe₆ octahedron, angles 86 to 94°]", "Hg": "4 Te (2 at 2.79 and 2 at 2.90 Å) [HgTe₄ tetrahedron, angles 102 to 116°]", "Te1": "2 Hg at 2.90 Å, 2 Sm at 3.18 Å and 2 Rb at 3.66 Å", "Te2": "1 Hg at 2.79 Å, 2 Sm at 3.16 Å and 3 Rb (2 at 3.74 and 1 at 4.02 Å)"}, "shortest_distances_of_other_pairs_Å": {"Sm–Hg": 3.78}, "lowest_mixture_of_other_formulas": [{"formula": "RbSmTe2", "space_group": "R-3m", "share_of_atoms": 0.667, "formation_energy_eV_per_atom": -1.669, "structure_is_from": "the Materials Project"}, {"formula": "HgTe", "space_group": "F-43m", "share_of_atoms": 0.333, "formation_energy_eV_per_atom": -0.161, "structure_is_from": "the Materials Project"}], "energy_above_that_mixture_meV_per_atom": -10}, "structure": {"cell": {"a": 4.513, "b": 15.967, "c": 11.821}, "sites": [["Rb", "4c", 0, 0.2466, 0.25], ["Sm", "4a", 0, 0, 0], ["Hg", "4c", 0, 0.5413, 0.25], ["Te", "4c", 0, 0.9272, 0.25], ["Te", "8f", 0, 0.3665, 0.5491]], "relaxed_in": "r²SCAN+rVV10", "before_relaxation": {"source": "a calculated one from the Open Quantum Materials Database", "space_group": "Cmcm", "cell": {"a": 4.534, "b": 16.451, "c": 11.871}, "sites": [["Rb", "4c", 0, 0.2458, 0.25], ["Sm", "4a", 0, 0, 0], ["Hg", "4c", 0, 0.5397, 0.25], ["Te", "4c", 0, 0.9268, 0.25], ["Te", "8f", 0, 0.3694, 0.5482]]}}, "notes_on_the_results": {"notes": ["Through its 6 Te, Sm shares edges with 2 Sm and 4 Hg, and corners with 2 Sm (Sm–Te–Sm 137°). Through its 4 Te, Hg shares edges with 4 Sm, and corners with 2 Hg (Hg–Te–Hg 102°). That count leaves out Rb.", "The formation energy is relative to bcc Rb, rhombohedral Sm, solid Hg and trigonal Te.", "The relaxed crystal is itself among the listed phases, one from our own calculations.", "No moments survive from a start with parallel spins.", "The band gap is direct, at Γ.", "In VASP's r²SCAN, the gap with spin–orbit coupling is 1.01 eV, against 1.24 eV without it. Its band edges weren't searched for again with spin–orbit coupling, so its gap with that may be too wide."], "on_the_method": {"known_error": "On compounds with a large volume per atom in our tests, it missed measured formation enthalpies by 0.06 eV per atom and volumes by 1.7% on average. Its competing phases and elements may have used any of our builds. Put on one zero, their energies agreed within 0.13 meV per atom in nine of ten, but about one magnetic run in fifty ended in another state."}}, "run_times": {"relaxation_and_ground_state": ["The learned potential PET-OMat, first guess at the structure, which DFT may not use (12 atoms): 8 s on 4 vCPUs (AMD EPYC).", "Our DFT code, r²SCAN+rVV10 single point (12 atoms, 24 k-points, spin-polarised): 38 s on 4 vCPUs (Intel Xeon).", "Our DFT code, r²SCAN+rVV10 relaxation (12 atoms, 24 k-points, 7 steps): 72 s on 4 vCPUs (Intel Xeon).", "Our DFT code, r²SCAN+rVV10 relaxation (12 atoms, 120 k-points, 2 steps): 17 s on 16 vCPUs (Intel Xeon).", "Our DFT code, r²SCAN+rVV10 single point with band energies (12 atoms, 24 k-points, bands at 49 k-points): 7 s on 16 vCPUs (AMD EPYC).", "Our DFT code, r²SCAN+rVV10 single point with band energies (12 atoms, 24 k-points, bands at 4 k-points): 26 s on 4 vCPUs (Intel Xeon)."]}}